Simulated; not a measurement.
{"formula": "Ag2CdZnF8", "space_group": "P-1", "property": "refractive index and optical absorption", "method": {"name": "r²SCAN by independent particles, moved to HSE06's gap, without excitons, local fields, phonons or spin–orbit coupling", "program": "dft", "known_error": "We have no test on magnets, and in our tests on 54 other crystals with direct gaps over 1.2 eV, it missed the refractive index measured below the gap by 3% on average."}, "notes": ["The onsets share the error of HSE06's gap. We have no test on such magnets, and in our tests on 44 magnetic insulators of 3d metals HSE06 missed the measured gap by 0.7 eV on average.", "The remaining notes are on the crystal's structure and ground state.", "r²SCAN can choose the wrong magnetic order, or give one to a crystal that really has none."], "caution": "Some of these results are doubtful; see the notes after them.", "structure": {"cell": {"a": 4.943, "b": 4.964, "c": 6.919, "alpha": 85.93, "beta": 86.79, "gamma": 87.9}, "sites": [["Ag", "2i", 0.4907, 0.4905, 0.2611], ["Cd", "1a", 0, 0, 0], ["Zn", "1b", 0, 0, 0.5], ["F", "2i", 0.1779, 0.7974, 0.7345], ["F", "2i", 0.1809, 0.8003, 0.272], ["F", "2i", 0.2896, 0.2638, 0.4854], ["F", "2i", 0.3188, 0.2915, 0.9741]], "relaxed_in": "r²SCAN", "starting_structure": "a calculated one from the Alexandria database"}, "values": {"refractive_index_at_long_wavelengths": 1.74, "electronic_permittivity": 3.03, "refractive_index_at_589_nm": 1.85, "refractive_index_at_589_nm_by_polarisation": {"at 45° from c": 1.62, "at 44° from b": 1.91, "at 34° from a": 2.02}, "birefringence_at_long_wavelengths": 0.271, "birefringence_at_589_nm": 0.398, "abbe_number": 5.5, "onset_of_direct_absorption_at_1_per_μm_eV": 2.85, "onset_above_band_gap_eV": 0.09, "onset_of_direct_absorption_at_10_per_μm_eV": 2.99, "direct_absorption_at_589_nm_per_μm": 0, "efficiency_of_an_ideal_solar_cell_0.5_μm_thick_by_direct_absorption_percent": 6.2}, "ground_state": {"method": "r²SCAN", "program": "dft", "energy_above_hull_meV_per_atom": 45, "magnetic_order": "antiferromagnetic"}, "notes_on_the_results": {"notes": ["Every transition is moved up by 1.77 eV, which makes the least direct gap 2.81 eV, as in HSE06. The band gap in HSE06 is 2.76 eV, and without phonons nothing is absorbed between the two.", "The transition across r²SCAN's least direct gap is forbidden or nearly so: its Kane energy 2|p|²/m is under 0.01 eV. No transition at that point up to 3.0 eV higher has a mean Kane energy of 1 eV.", "The polarisations' onsets lie close together: their spread, from where one reaches 1 per μm to where all do, is 0.06 eV.", "Up to 10 eV, the mean ε₂, smoothed by 0.1 eV, has peaks of 4.4 at 3.1 eV, 1.5 at 4.8 eV and 1.7 at 5.9 eV.", "Sunlight (AM1.5G) offers 3.4 mA/cm² above the band gap of 2.76 eV, of which a film 500 nm thick on a mirror, with no reflection at its front, absorbs 2.8 by direct transitions. With only the radiative loss of a perfect absorber with that gap, a film's efficiency would be 6.2%. That is as uncertain as the absorption near the edge.", "The shift exceeds the gap that it corrects, so the strength of the absorption near the edge is uncertain. Where that absorption is strong, the index is uncertain too, even at long wavelengths. In a magnet one shift for all transitions is crude, and those within an ion's own shell, which colour many such crystals, are missing.", "The remaining notes are on the crystal's structure and ground state.", "Without a U, the gap in r²SCAN of a compound with moments on an open d shell can be several times too narrow."]}, "run_times": {"this_property": ["HSE06 single point with band energies (24 atoms, 30 k-points, bands at 10 k-points, spin-polarised): 4.5 min on 16 vCPUs (Intel Xeon).", "r²SCAN single point with independent-particle optics (24 atoms, 120 k-points, 30-point k-mesh for the optics, 199 bands, k·p interpolation between the k-points, spin-polarised): 80 s on 16 vCPUs (Intel Xeon).", "r²SCAN single point with independent-particle optics (24 atoms, 120 k-points, 1 k-point for the optics, 31 empty bands, spin-polarised): 2.3 min on 16 vCPUs (Intel Xeon).", "Together these used 2.2 vCPU-hours."]}}